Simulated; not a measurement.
{"formula": "MoGaB", "space_group": "Cmcm", "property": "optical response and colour of a metal", "method": {"name": "r²SCAN", "program": "dft", "known_error": "In our tests on 21 metals, its reflectance near 633 nm missed the measured one by 4 percentage points in the median, but by 19 to 28 in copper, TiN and AuAl₂, and in an earlier test by 38 in VN."}, "notes": ["The spectrum is that of independent particles, without local fields or spin–orbit coupling. The free electrons' damping isn't calculated, but taken as 0.1 eV. The transitions between bands are smeared by 0.1 eV, and their lifetimes, which would smooth peaks and dips, are left out.", "A reflectance is a flat surface's at normal incidence, and the colour is that of its mirror reflection in daylight. They and ε are means over polarisations. The film is free-standing and has that mean ε, and the sunlight is AM1.5G. The sphere is far smaller than the wavelength, and a value for a range is a mean over photon energy. The dip is the lowest clear local minimum from 390 to 750 nm, and its place is only rough.", "The lowest plasmon is taken as the first energy at which ε₁ rises through zero with an ε₂ under 2, or under 5 if that zero is sharp. The strongest peak of energy loss can lie far higher. Over 8 eV ε₁ often grazes zero, so the plasmon can be many eV wide, and another zero could have counted. Its energy hasn't been tested against measurement."], "structure": {"cell": {"a": 3.231, "b": 13.757, "c": 3.132}, "sites": [["Mo", "4c", 0, 0.0896, 0.25], ["Ga", "4c", 0, 0.2987, 0.25], ["B", "4c", 0, 0.4672, 0.25]], "relaxed_in": "r²SCAN", "starting_structure": "a calculated one from the Alexandria database"}, "values": {"unscreened_plasma_energy_of_free_electrons_eV": 3.31, "least_unscreened_plasma_energy_over_polarisations_eV": 2.32, "polarisation_of_plasmon_and_onset": "along a", "lowest_plasmon_eV": 21.33, "interband_onset_eV": null, "reflectance_percent": {"450 nm": 54, "550 nm": 46, "633 nm": 43, "650 nm": 43}, "permittivity_at_633_nm": {"ε1": 17, "ε2": 13}, "dip_in_reflectance": {"wavelength_nm": 670, "reflectance_percent": 43}, "interband_ε2": {"0.5 eV": 21, "0.75 eV": 25, "1 eV": 22, "1.25 eV": 17, "1.5 eV": 13, "2 eV": 13, "3 eV": 24, "5 eV": 19}, "colour_CIELAB": {"L*": 74, "a*": -1, "b*": -7, "C*": 7}, "sunlight_absorbed_by_an_opaque_piece_percent": 51, "daylight_through_a_10_nm_film_percent": 23, "width_of_hyperbolic_range_eV": 0.0, "absorption_of_a_small_sphere_in_water_um2_per_um3": {"400 to 700 nm": 6.4, "700 to 1350 nm": 4.8}, "mean_interband_ε2_from_800_to_2500_nm": 20}, "ground_state": {"method": "r²SCAN", "program": "dft", "energy_above_hull_meV_per_atom": 43, "magnetic_order": "none"}, "notes_on_the_results": {"notes": ["The free electrons' plasma energy is 3.31 eV (4.1 along a, 2.3 along b and 3.2 along c). The plasmon is given for light polarised along a, where the crystal conducts best. That polarisation's ε₁ first rises through zero at 0.88 eV, but with an ε₂ of 27 that is too damped to count as a plasmon. The lowest zero that is sharp, or has little loss, is the plasmon at 21.33 eV.", "Up to 8 eV, the mean ε₂ of the transitions between bands has a local peak of 27 at 2.8 eV. For light polarised along a, the ε₂ of the transitions between bands is already over 1 at 0.3 eV, the lowest energy that is looked at, so no onset is given. A clear window, in which it stays under 1 just above the plasmon, is looked for only where the plasmon lies under 5 eV.", "At 633 nm, by axis, ε is 11 + 10i along a, 24 + 16i along b and 16 + 12i along c. Depending on the polarisation, it reflects 38% along a, 49% along b and 43% along c, a contrast of 11 points.", "Between 0.5 and 5 eV, a small sphere of it in water absorbs with its most prominent peak at 1.62 eV, where its cross-section for each volume is 5.7 μm² per μm³ and ε is 3.6 + 13i for the polarisation that absorbs most. By 5 eV that cross-section has risen further, to 27. The sphere's plasmon needs ε₁ near −3.5 and a small ε₂.", "From 5.13 eV to 5.88 eV, ε₁ is negative for one polarisation and positive for another, and that is the widest of several such stretches. But to count as hyperbolic it has to be larger in size than ε₂ in both, and no such range is 0.05 eV wide. Within that stretch it comes nearest at 5.33 eV, where ε is −1.5 + 19i along a, 0.80 + 17i along b and 1.4 + 18i along c."]}, "run_times": {"this_property": ["r²SCAN single point with independent-particle optics (6 atoms, 880 k-points, 440-point k-mesh for the optics, 65 bands, k·p interpolation between the k-points): 46 s on 4 vCPUs (AMD EPYC)."]}}